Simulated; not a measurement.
{"molecule": "BeMe", "what": "The cross section and rate for the ionisation of methylberyllium by electrons, with its polarisability, in the gas", "formula": "CH3Be", "ligands": {"Me": "methyl"}, "about": "Each species is calculated as one molecule in vacuum, in its lowest form found. Molecules are chosen to fill series, and some have never been made.", "series": ["The ions of MMe, in the gas", "The ions of BeX, in the gas"], "method": {"structure": "The lowest form found of the neutral, a doublet, from starts that the learned potential OrbMol-v2 proposed. It was relaxed in ωB97X-D3(BJ), in PySCF.", "cross_section": "The binary-encounter-Bethe (BEB) model of Kim and Rudd (Phys. Rev. A 50, 3954), a formula with no fitted constant, on the binding and kinetic energies of Hartree–Fock orbitals from PySCF 2.15.1. Those are in def2-TZVP. The level with the largest share (100%) of the orbital that ωB97X-D3(BJ)'s ion lacks is moved to ωB97M-V's vertical ionisation energy, as is any that lies above that, and the others keep Hartree–Fock's energies, which are often too deep. The rates depend strongly on those levels, so they're rougher than the peak. It's the total over all the ions that a collision gives, but leaves out excitation followed by autoionisation. Orbitals of like energies are listed together.", "on_G₀W₀'s_levels": "The same sum, on ωB97X-D3(BJ)'s orbitals in that basis, with their binding energies from PySCF's G₀W₀ (density-fitted, by analytic continuation), and with no level moved. Each estimates a band of the photoelectron spectrum, without spin–orbit coupling, though beyond about 20 eV a real band often breaks up into satellites. Levels that DFT puts deeper than 40 eV only keep DFT's energies, and are marked so. A level's make-up is Löwdin's, in the free atoms' orbitals. Each spin has levels of its own, which only roughly stand for the ion's multiplets.", "dipole_and_polarisability": "ωB97M-V without its VV10 term, in PySCF, with all electrons in x2c-TZVPPall and diffuse functions. The polarisability is the electronic part alone, from the dipole in small static fields."}, "checks_against_measurements": ["On 13 measured peak cross sections of main-group molecules (etchants, CO2 and halides of Si, Ga, Ge and Sn), BEB on Hartree–Fock's levels is off by a mean of 1.54 Å² (20.6%), and it misses the limits that were set beforehand (20% in values, 50% in their differences, and 85% of those with the right sign). Its mean signed error is -9.8%, and its largest is 3.71 Å². Its differences between related molecules are 38% off, and 10 of the 11 that are clearly not zero have the right sign. On those 13, BEB on G₀W₀'s levels is off by 22.7%, and misses the limits too. On 7 more (alcohols, oxides of nitrogen and C2H2), which are too few to judge, the two are off by 12.5% and 20.6%, or 16.1% and 19.5% with a rough value for SiMe4.", "The rates, and the cross sections away from the peak, aren't checked.", "On 240 measured photoelectron bands up to 20 eV, of 50 small closed-shell molecules with no metal (matched in order), G₀W₀ is off by a mean of 0.24 eV (1.6%) and at most 1.0 eV, which passes the limit of 3% that was set beforehand. On 58 measured first bands of closed shells, many with heavy atoms, G₀W₀ is off by a mean of 0.15 eV (1.3%) and at most 0.5 eV, which passes the limit of 3% that was set beforehand. Radicals' aren't checked.", "On 16 measured polarisabilities (of hydrides, halides, three metallocenes and OsO4), ωB97M-V is off by a mean of 0.31 Å³ (3.6%), which passes the limit of 6% that was set beforehand, as do its trends. It had no case like this one, so this counts as unchecked."], "vertical_ionisation_energy_eV": {"ωB97M-V": 7.64, "PBE0-D3(BJ)": 7.95, "r²SCAN-D4": 7.94, "B2GP-PLYP-D3(BJ)": 7.86, "CCSD(T)": 7.86}, "Hartree–Fock_orbitals_[binding_eV,kinetic_eV,electrons]": [[8.2, 14.5, 1, "moved to the ionisation energy"], [11.7, 27.6, 1], [12.4, 27.6, 1], [14.5, 24.8, 4], [24.8, 32.6, 2], [127.6, 184.2, 2], [304.3, 435.9, 2]], "BEB_cross_section_Å²": {"8 eV": 0.0703, "10 eV": 0.466, "12 eV": 0.818, "15 eV": 1.51, "20 eV": 2.87, "30 eV": 4.45, "50 eV": 5.46, "70 eV": 5.48, "100 eV": 5.11, "200 eV": 3.83, "500 eV": 2.16, "1000 eV": 1.29}, "its_peak": {"eV": 60, "Å²": 5.53}, "BEB_rate_coefficient_for_Maxwellian_electrons_m³_per_s": {"kT = 2 eV": {"value": 4.8e-16, "with_the_methods'_highest_and_lowest_ionisation_energies": [3.9e-16, 4.8e-16]}, "kT = 3 eV": {"value": 2.6e-15, "with_the_methods'_highest_and_lowest_ionisation_energies": [2.2e-15, 2.6e-15]}, "kT = 5 eV": {"value": 1.2e-14, "with_the_methods'_highest_and_lowest_ionisation_energies": [1.1e-14, 1.2e-14]}, "kT = 10 eV": {"value": 4.9e-14, "with_the_methods'_highest_and_lowest_ionisation_energies": [4.6e-14, 4.9e-14]}}, "on_G₀W₀'s_levels": {"G₀W₀_levels_[binding_eV,kinetic_eV,electrons,make-up]": [[7.9, 15.5, 1, "67% Be 2s"], [11.4, 28.2, 1, "76% C 2p"], [11.8, 28.1, 1, "72% C 2p"], [14.0, 25.3, 4, "59% C 2p, 38% H 1s"], [22.0, 33.4, 2, "54% C 2s, 41% H 1s"], [113.0, 183.8, 2, "99% Be 1s", "DFT's"], [278.5, 435.5, 2, "99% C 1s", "DFT's"]], "BEB_cross_section_Å²": {"8 eV": 0.0106, "10 eV": 0.361, "12 eV": 0.712, "15 eV": 1.5, "20 eV": 2.9, "30 eV": 4.59, "50 eV": 5.64, "70 eV": 5.67, "100 eV": 5.29, "200 eV": 3.97, "500 eV": 2.24, "1000 eV": 1.34}, "its_peak": {"eV": 60, "Å²": 5.72}, "BEB_rate_coefficient_for_Maxwellian_electrons_m³_per_s": {"kT = 2 eV": 4e-16, "kT = 3 eV": 2.3e-15, "kT = 5 eV": 1.2e-14, "kT = 10 eV": 4.9e-14}, "agreement": "Its first level, at 7.94 eV, is 4% above ωB97M-V's vertical ionisation energy. Its peak is 3% above that on Hartree–Fock's levels, and its rate at kT = 3 eV is 9% below theirs."}, "in_ωB97M-V": {"dipole_moment_D": 0.16, "mean_polarisability_Å³": 7.02}, "atoms_in_ωB97X-D3(BJ)_Å": "Be 0.000 0.000 0.000; C 0.295 0.616 -1.548; H -0.527 1.258 -1.887; H 1.212 1.216 -1.572; H 0.408 -0.188 -2.284", "run_times": ["ωB97X-D3(BJ) relaxations of a neutral species, with its vibrations, and its single points in four functionals and with spin–orbit coupling, and its ions at that structure, its Hartree–Fock orbitals and its dipole in small fields, in PySCF (5 atoms): 131 s on 4 vCPUs (AMD EPYC).", "ωB97X-D3(BJ) single points of a neutral and its cation, with the neutral's Hartree–Fock orbitals and G0W0 levels, in PySCF (5 atoms): 8 s on 4 vCPUs (AMD EPYC)."]}